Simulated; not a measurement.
{"material": "amorphous SiO₂/largely crystalline HfO₂ with an oxide layer of 50% Bi and 50% Rb", "family": "dipole layers between amorphous silica and largely crystalline hafnia", "design": {"dopant": "Rb", "codopant": "Bi", "share": 50}, "added_cations_1e14_per_cm2": {"Bi": 3.63, "Rb": 3.63}, "method": "Learned potentials made this structure. NEP89 quenched the two films, and PET-MAD relaxed them, and then, with every mass set to 25 u, melted the middle of the stack at 5000 K, held it at 3200 K for 4.5 ps, cooled it to 1400 K in 9 ps and then to 100 K, and relaxed it. r²SCAN at 500 eV (PAW, Γ point, dipole correction) then relaxed it for up to 12 steps, towards 0.12 eV/Å. Atoms tagged 0 stayed where the potentials put them, and those tagged 2 moved as one body. The undoped stacks' and crystalline oxides' values were calculated beforehand in the DFT code, with the same PAW files. A threshold shift is the vacuum step of a blank, which is the same stack with a layer of HfO₂, less this stack's.", "check_against_measurements": "This method missed its check: for six elements, differences between mean shifts were 0.32 V off, where 0.25 was allowed and predicting no change gives 0.44. That supports a large change's direction, and not its size. The other quantities are unchecked. No measured shift was compared for Bi. No measured shift was compared for Rb.", "limits": "There is no silicon channel, gate metal or fixed charge, and the layer was put at the interface by hand. The potentials have no explicit long-range electrostatics. PET-MAD's energies favour large dipoles more than r²SCAN's do, so it probably exaggerates differences between layers. The slab's free faces can set its gap. The melt's height is fixed by an assumed volume for each oxide, which the added thickness mostly repeats.", "note": "This is one small glass. Its step scatters from glass to glass by 0.6 to 1.2 V, depending on the layer, so only the mean of many is a prediction. A state's shares are as the DFT code divides it among the atoms, and another division would give other shares.", "zero_of_the_shifts": "The blank only adds HfO₂ to HfO₂, which should shift nothing, yet its vacuum step lies 0.26 ± 0.05 V from that of the stack with no layer, for an unknown cause. So the zero of these shifts is unsure by about that much, and those from the blank were mostly more negative than the measured ones.", "threshold_shift_of_all_cells_V": {"mean": -1.422, "standard_error": 0.084, "cells": 125, "mean_from_the_stack_with_no_layer": -1.171}, "r2SCAN": {"vacuum_step_hafnia_less_silica_eV": 0.684, "slab_gap_eV": 1.045, "highest_filled_state_shares": {"O": 0.83, "Si": 0.01, "Hf": 0.03, "Rb": 0.02, "Bi": 0.11}, "lowest_empty_state_shares": {"O": 0.36, "Si": 0.03, "Hf": 0.0, "Rb": 0.02, "Bi": 0.59}, "threshold_shift_V": -1.855, "largest_force_left_eV_per_angstrom": 0.898, "dopants": {"Bi": {"effective_coordination_number": 3.93, "oxygen_bond_angstrom": 2.189, "share_of_its_oxygens_on_Si": 0.47, "share_of_its_oxygens_on_Hf": 0.59}, "Rb": {"effective_coordination_number": 5.46, "oxygen_bond_angstrom": 2.91, "share_of_its_oxygens_on_Si": 0.5, "share_of_its_oxygens_on_Hf": 0.6}}, "Si_O_Si_bridges": 43, "oxygens_on_one_Si": 10, "O_O_bonds": 0}, "structure_from_the_learned_potentials": {"cell_angstrom": [10.5, 10.5, 29.0], "elements": "O O O O O Si Si O O O O O O O Si O O Si O O O Si Si Si Si O O Si O O O Si O Si O O O O O O O Si O O O Si O Si O O Si Si O O Si O Si O O Si Si O O O Si O Si O O Si O Si Hf Hf Hf Hf Hf O O O O Hf O O Hf O Hf Hf Hf O O O O Hf O Hf O O O O O O O O O O O O O O O Hf Hf O Hf O Hf O O O Hf O Hf O O O O Hf O Hf O Hf Hf Hf O O O O O O O O O Hf Rb O O Bi O Rb Bi O O Rb O Bi O O Bi Rb", "tags": "1110111100111110000111101000101100000110110110000100000100101100011000012121212121222121221112221112222122112112122122121111221111112122122122111111111111111111", "positions_angstrom": [[3.532, 8.759, 12.793], [2.269, 8.961, 10.557], [2.194, 4.768, 9.858], [6.349, 4.383, 5.526], [6.958, 8.982, 9.058], [4.066, 7.175, 12.637], [2.828, 4.772, 11.374], [5.09, 7.169, 11.36], [3.03, 7.819, 5.878], [0.044, 4.913, 8.257], [10.313, 0.422, 9.586], [6.817, 5.09, 11.359], [7.733, 10.229, 11.378], [4.383, 4.293, 11.326], [2.627, 9.763, 11.934], [4.617, 9.996, 6.047], [5.6, 1.878, 5.532], [1.66, 4.864, 8.313], [2.139, 3.711, 7.281], [4.649, 6.768, 14.033], [7.646, 7.57, 11.222], [5.921, 3.738, 11.243], [2.493, 9.359, 8.997], [7.954, 4.515, 5.79], [6.46, 6.558, 10.764], [3.749, 8.804, 8.227], [10.024, 2.492, 7.212], [2.183, 3.877, 5.66], [6.354, 2.973, 9.849], [4.959, 3.397, 7.606], [1.391, 10.382, 12.753], [10.277, 1.82, 10.341], [3.728, 3.622, 5.23], [8.817, 10.15, 5.926], [9.662, 0.844, 5.195], [1.021, 2.878, 5.064], [1.15, 9.013, 8.225], [6.212, 2.73, 12.466], [6.405, 6.486, 9.133], [2.187, 6.271, 7.718], [1.433, 2.121, 10.514], [2.837, 1.426, 10.095], [5.723, 0.973, 8.005], [9.42, 8.623, 9.793], [2.601, 0.456, 8.866], [6.803, 7.678, 8.077], [1.872, 5.429, 5.251], [10.202, 9.527, 8.709], [5.679, 7.827, 6.908], [3.444, 0.619, 11.414], [5.149, 3.364, 5.978], [10.038, 2.383, 5.584], [9.385, 9.998, 7.428], [8.171, 4.303, 7.406], [5.798, 0.552, 6.423], [3.979, 2.392, 9.645], [9.48, 3.697, 8.154], [8.848, 3.365, 5.044], [9.868, 1.911, 11.912], [4.233, 8.568, 6.713], [7.906, 8.985, 10.407], [9.419, 2.984, 9.612], [7.244, 10.468, 6.043], [8.555, 5.945, 5.274], [9.135, 7.288, 5.993], [1.981, 3.854, 12.427], [5.33, 2.369, 8.754], [8.223, 7.359, 7.352], [0.26, 7.228, 6.171], [1.817, 6.752, 6.206], [8.934, 8.699, 5.192], [9.02, 7.728, 16.236], [0.985, 1.275, 23.52], [5.252, 4.764, 19.834], [3.58, 3.026, 22.435], [0.004, 8.257, 19.745], [8.828, 6.526, 22.411], [1.122, 3.016, 19.948], [2.463, 4.774, 22.139], [6.625, 4.693, 18.217], [7.708, 4.776, 22.127], [0.004, 1.264, 19.741], [4.95, 3.03, 23.908], [7.393, 10.02, 23.945], [6.245, 1.274, 23.531], [9.153, 9.946, 20.075], [3.581, 6.527, 22.432], [7.875, 3.059, 18.679], [8.826, 10.025, 22.41], [2.137, 3.023, 23.956], [9.142, 4.671, 18.33], [1.122, 6.513, 19.999], [1.443, 4.779, 18.155], [6.245, 4.775, 23.528], [10.195, 3.025, 23.886], [0.989, 4.773, 23.522], [3.862, 10.013, 20.356], [3.935, 1.209, 18.465], [9.1, 3.014, 20.322], [4.99, 1.282, 21.949], [4.99, 8.276, 21.948], [7.394, 6.526, 23.942], [2.136, 6.526, 23.948], [9.371, 7.906, 17.972], [7.709, 8.275, 22.124], [10.237, 1.279, 21.93], [3.839, 3.034, 20.258], [6.433, 2.983, 20.125], [10.238, 8.279, 21.932], [3.916, 4.783, 18.367], [3.622, 10.082, 16.438], [6.246, 8.273, 23.526], [7.815, 6.386, 18.516], [7.393, 3.027, 23.944], [0.989, 8.276, 23.519], [3.86, 6.537, 20.277], [3.578, 10.029, 22.431], [4.949, 10.029, 23.903], [6.364, 1.646, 17.801], [2.134, 10.026, 23.952], [2.621, 10.014, 18.737], [9.092, 6.564, 20.222], [2.645, 3.071, 18.49], [6.356, 10.11, 19.874], [10.196, 6.527, 23.886], [4.949, 6.527, 23.908], [9.17, 1.542, 18.208], [5.387, 8.264, 19.876], [1.458, 1.184, 18.211], [2.648, 6.513, 18.552], [3.41, 2.755, 16.469], [0.045, 4.769, 19.774], [8.826, 3.026, 22.412], [5.307, 1.295, 19.902], [2.462, 1.278, 22.136], [10.237, 4.774, 21.934], [6.648, 8.106, 18.235], [2.464, 8.279, 22.138], [4.988, 4.78, 21.949], [1.14, 10.025, 20.13], [10.193, 10.031, 23.885], [7.709, 1.275, 22.133], [7.919, 6.536, 16.418], [4.697, 1.307, 16.516], [0.763, 9.979, 15.781], [5.712, 1.086, 14.758], [3.096, 6.796, 16.539], [1.047, 2.058, 13.077], [8.432, 9.225, 15.971], [1.413, 5.193, 15.331], [6.008, 0.666, 12.757], [10.252, 7.393, 15.292], [4.035, 8.323, 18.399], [10.205, 7.586, 12.603], [1.497, 8.352, 18.28], [7.865, 10.015, 18.075], [2.787, 6.265, 12.064], [6.396, 6.456, 20.08], [4.625, 8.103, 16.224], [5.974, 4.706, 15.398]]}, "structure_after_r2SCAN": {"cell_angstrom": [10.5, 10.5, 29.0], "elements": "O O O O O Si Si O O O O O O O Si O O Si O O O Si Si Si Si O O Si O O O Si O Si O O O O O O O Si O O O Si O Si O O Si Si O O Si O Si O O Si Si O O O Si O Si O O Si O Si Hf Hf Hf Hf Hf O O O O Hf O O Hf O Hf Hf Hf O O O O Hf O Hf O O O O O O O O O O O O O O O Hf Hf O Hf O Hf O O O Hf O Hf O O O O Hf O Hf O Hf Hf Hf O O O O O O O O O Hf Rb O O Bi O Rb Bi O O Rb O Bi O O Bi Rb", "tags": "1110111100111110000111101000101100000110110110000100000100101100011000012121212121222121221112221112222122112112122122121111221111112122122122111111111111111111", "positions_angstrom": [[3.467, 8.705, 12.722], [2.224, 8.962, 10.535], [2.249, 4.771, 9.838], [6.349, 4.383, 5.526], [6.953, 8.992, 9.031], [4.071, 7.15, 12.497], [2.89, 4.644, 11.355], [4.988, 7.187, 11.132], [3.03, 7.819, 5.878], [0.044, 4.913, 8.257], [10.3, 0.396, 9.599], [6.815, 5.114, 11.328], [7.858, 10.254, 11.271], [4.455, 4.205, 11.316], [2.549, 9.758, 11.921], [4.617, 9.996, 6.047], [5.6, 1.878, 5.532], [1.66, 4.864, 8.313], [2.139, 3.711, 7.281], [4.943, 6.778, 13.742], [7.562, 7.608, 11.207], [6.0, 3.701, 11.255], [2.489, 9.368, 8.992], [7.954, 4.515, 5.79], [6.414, 6.557, 10.719], [3.749, 8.804, 8.227], [10.024, 2.492, 7.212], [2.183, 3.877, 5.66], [6.385, 2.953, 9.829], [4.959, 3.397, 7.606], [1.351, 10.325, 12.838], [10.297, 1.849, 10.258], [3.728, 3.622, 5.23], [8.817, 10.15, 5.926], [9.662, 0.844, 5.195], [1.021, 2.878, 5.064], [1.15, 9.013, 8.225], [6.413, 2.685, 12.437], [6.443, 6.461, 9.087], [2.187, 6.271, 7.718], [1.372, 2.28, 10.114], [2.755, 1.475, 10.017], [5.723, 0.973, 8.005], [9.419, 8.569, 9.746], [2.629, 0.449, 8.812], [6.803, 7.678, 8.077], [1.872, 5.429, 5.251], [10.202, 9.527, 8.709], [5.679, 7.827, 6.908], [3.198, 0.689, 11.397], [5.149, 3.364, 5.978], [10.038, 2.383, 5.584], [9.385, 9.998, 7.428], [8.171, 4.303, 7.406], [5.798, 0.552, 6.423], [3.998, 2.351, 9.65], [9.48, 3.697, 8.154], [8.848, 3.365, 5.044], [9.981, 1.889, 11.845], [4.233, 8.568, 6.713], [7.933, 8.953, 10.356], [9.328, 2.969, 9.588], [7.244, 10.468, 6.043], [8.555, 5.945, 5.274], [9.135, 7.288, 5.993], [2.119, 3.559, 12.312], [5.33, 2.368, 8.763], [8.223, 7.359, 7.352], [0.26, 7.228, 6.171], [1.817, 6.752, 6.206], [8.934, 8.699, 5.192], [10.49, 6.636, 15.89], [2.629, 0.068, 23.164], [6.905, 3.553, 19.498], [5.224, 1.818, 22.08], [1.636, 7.059, 19.39], [10.472, 5.318, 22.056], [2.745, 1.82, 19.607], [4.107, 3.567, 21.784], [8.253, 3.496, 17.866], [9.352, 3.569, 21.772], [1.616, 0.068, 19.394], [6.594, 1.822, 23.553], [9.037, 8.813, 23.59], [7.889, 0.067, 23.176], [10.781, 8.755, 19.734], [5.225, 5.32, 22.077], [9.514, 1.867, 18.315], [10.47, 8.818, 22.055], [3.781, 1.816, 23.601], [10.784, 3.467, 17.956], [2.765, 5.325, 19.648], [3.07, 3.594, 17.817], [7.889, 3.568, 23.173], [11.839, 1.818, 23.531], [2.633, 3.566, 23.166], [5.493, 8.804, 19.998], [5.548, 0.002, 18.118], [10.733, 1.811, 19.953], [6.634, 0.074, 21.594], [6.634, 7.068, 21.593], [9.038, 5.318, 23.587], [3.78, 5.319, 23.593], [10.956, 6.815, 17.571], [9.353, 7.068, 21.769], [11.881, 0.072, 21.575], [5.478, 1.815, 19.907], [8.077, 1.774, 19.767], [11.882, 7.072, 21.576], [5.555, 3.566, 18.038], [5.21, 8.964, 16.009], [7.89, 7.066, 23.171], [9.437, 5.18, 18.168], [9.037, 1.819, 23.589], [2.633, 7.069, 23.164], [5.508, 5.368, 19.899], [5.222, 8.821, 22.076], [6.593, 8.821, 23.548], [7.961, 0.519, 17.389], [3.778, 8.819, 23.597], [4.24, 8.812, 18.398], [10.74, 5.373, 19.827], [4.247, 1.876, 18.177], [7.972, 8.927, 19.517], [11.84, 5.319, 23.531], [6.593, 5.32, 23.553], [10.81, 0.366, 17.826], [6.996, 7.055, 19.515], [3.071, -0.012, 17.874], [4.296, 5.309, 18.217], [4.969, 1.576, 16.163], [1.673, 3.58, 19.429], [10.47, 1.819, 22.056], [6.915, 0.111, 19.572], [4.106, 0.071, 21.781], [11.881, 3.567, 21.578], [8.291, 6.906, 17.921], [4.108, 7.072, 21.783], [6.632, 3.573, 21.593], [2.767, 8.814, 19.776], [11.837, 8.824, 23.53], [9.353, 0.068, 21.778], [9.554, 5.313, 16.064], [6.283, 0.177, 16.199], [2.299, 8.97, 15.512], [7.142, 0.465, 14.344], [4.818, 5.497, 16.206], [0.988, 1.976, 13.204], [9.693, 8.024, 15.588], [2.705, 4.442, 15.127], [6.255, 0.553, 12.499], [11.683, 6.505, 14.859], [5.655, 7.178, 18.001], [10.078, 7.701, 12.89], [3.116, 7.142, 17.903], [9.451, 8.823, 17.784], [2.856, 6.108, 12.08], [8.033, 5.242, 19.735], [6.108, 7.023, 15.765], [6.983, 3.615, 15.422]]}, "run_times": ["melt and quench of 2 cells with the learned potential PET-MAD, 64 runs (160 atoms): 1,852 to 6,949 s each on 4 vCPUs (AMD EPYC, Intel Xeon).", "r²SCAN relaxation, 125 runs (160 atoms): 99 to 931 s each on 16 vCPUs (AMD EPYC, Intel Xeon).", "HSE06 single point, 3 runs (160 atoms): 389 to 431 s each on 16 vCPUs (AMD EPYC)."]}